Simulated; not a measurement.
{"material": "HfSi on O-terminated diamond(001)", "family": "contacts to diamond", "design": {"semiconductor": "diamond", "face": "(001)", "contact": "HfSi", "termination": "O"}, "name": "HfSi on O-terminated diamond(001)", "semiconductor": "diamond", "semiconductor_face": "(001)", "contact": "HfSi", "contact_structure": "FeB type", "contact_space_group": "Pnma", "spin": "none, so any magnetic order is left out", "terminating_element": "O", "segregated_element": null, "method": "Periodic cells of alternating semiconductor and contact, each with two interfaces and its own orientation of the contact, which takes the strain. The learned potential PET-MAD chose each cell's endings and arrangement. Our DFT code then relaxed all but the semiconductor's middle in r²SCAN (PAW, 480 eV). A barrier joins r²SCAN's Fermi level to the bulk's HSE06 band edges through the electrostatic potential in that middle, with spin–orbit coupling in the valence edge. It and the interface energy are means of the cell's two interfaces. The interface energy is against the bulk semiconductor and the strained contact, whose strain energy is the learned potential's, at the chemical potentials given, which are in the middle of any range that is left free, and against the pure element for any added atoms. That with no reservoir has each cell at the potentials that favour it least, of those that the two crystals allow. A relaxation has settled once its forces are under 0.12 eV/Å and the next step promises under 0.03 eV, or once they are under 0.35 eV/Å and two steps have gained under 0.03 eV.", "check_against_measurements": {"summary": "This method failed its comparison with measurements on such contacts. Against published hole barriers of 38 contacts on bare or terminated diamond, it was 0.62 eV off (root mean square), and 0.31 eV too high on average. The difference between two contacts or terminations was 0.66 eV off, which ties with the 0.67 eV of predicting none. Compounds and interface energies are unchecked. That comparison came before terminated faces were made to keep their order, and a rerun of most of those cases was no better. The calculated gap is 5.30 eV, against a measured 5.47 (as quoted by Baumann and Nemanich, Journal of Applied Physics 83, 2072, 1998). So these values are this method's, and aren't known to be a real contact's.", "properties": {}}, "notes": ["with one cell, the barrier is that of the arrangement found, and another search could give a different one", "the interface energy includes the added atoms' binding, against their own gas or crystal, so it can be negative", "every interface is clean and at 0 K; the search lets the outer 3 to 4 Å of each crystal mix, which for a reactive metal can take up most or all of the contact, as that may be only 11 Å thick", "the search is short and can miss the lowest arrangement, and the barriers have no image lowering or band bending", "the k-mesh is shifted to leave out the zone's centre, so states at a band's very edge aren't sampled; a negative barrier means that the Fermi level lies in the band, and its size is rough", "VASP supplied the band edges' small steps from the k-mesh to the true extrema, and the spin–orbit shift", "each face has one terminating atom for each of its outer atoms, and the search favoured arrangements that keep that layer on it under the contact"], "electron_barrier_eV": 3.01, "hole_barrier_eV": 2.28, "hse06_band_gap_eV": 5.3, "interface_energy_J_per_m2": -3.88, "interface_energy_with_no_reservoir_J_per_m2": -3.52, "values_are": "means over the cells", "cells_without_a_result": 0, "barrier_standard_error_eV": 0.52, "barrier_standard_error_is": "from the 0.52 eV by which such a contact's cells usually scatter", "chemical_potentials_against_the_elements_eV": {"C": 0.0, "Hf": -0.86, "Si": -0.86}, "cells": [{"contact_face": "(100)", "contact_strains_percent": [0.1, -3.6], "area_angstrom2": 38.0, "formula": "C132Hf22O12Si20", "electron_barrier_eV": 3.01, "hole_barrier_eV": 2.28, "interface_energy_J_per_m2": -3.88, "rough_electron_barriers_at_the_semiconductors_upper_and_lower_faces_from_the_field_in_its_middle_eV": [3.2, 2.82], "k_mesh": [6, 4, 1], "largest_force_eV_per_angstrom": 0.243, "relaxation_settled": true, "thickest_mixed_layer_angstrom": 0.0, "contact_atoms": 42, "contact_atoms_over_3.6_angstrom_from_the_semiconductors": 36, "structure_from_the_learned_potential": {"lattice_angstrom": [[5.035, 0.0, 0.0], [0.0, 7.553, 0.0], [-1.184, -1.141, 41.223]], "species": ["Si", "Si", "Si", "Si", "Hf", "Hf", "Hf", "Hf", "O", "O", "O", "O", "O", "O", "C", "C", "C", "C", "C", "C", "C", "C", "C", "C", "C", "C", "C", "C", "C", "C", "C", "C", "C", "C", "C", "C", "C", "C", "C", "C", "C", "C", "C", "C", "C", "C", "C", "C", "C", "C", "C", "C", "C", "C", "C", "C", "C", "C", "C", "C", "C", "C", "C", "C", "C", "C", "C", "C", "C", "C", "C", "C", "C", "C", "C", "C", "C", "C", "C", "C", "C", "C", "C", "C", "C", "C", "C", "C", "C", "C", "C", "C", "C", "C", "C", "C", "C", "C", "C", "C", "C", "C", "C", "C", "C", "C", "C", "C", "C", "C", "C", "C", "C", "C", "C", "C", "C", "C", "C", "C", "C", "C", "C", "C", "C", "C", "C", "C", "C", "C", "C", "C", "C", "C", "C", "C", "C", "C", "C", "C", "C", "C", "C", "C", "C", "C", "O", "O", "O", "O", "O", "O", "Hf", "Hf", "Si", "Si", "Si", "Si", "Hf", "Hf", "Hf", "Hf", "Si", "Si", "Si", "Si", "Hf", "Hf", "Hf", "Hf", "Si", "Si", "Si", "Si", "Hf", "Hf", "Hf", "Hf", "Si", "Si", "Si", "Si", "Hf", "Hf", "Hf", "Hf"], "cartesian_positions_angstrom": [[1.106, 4.349, -13.556], [1.101, 0.683, -13.551], [2.557, 6.292, -13.272], [2.573, 2.517, -12.899], [5.0, 6.29, -12.186], [5.019, 2.525, -11.559], [2.524, 4.72, -11.185], [2.525, 0.313, -11.184], [1.247, 6.296, -10.255], [3.762, 6.295, -10.235], [1.176, 1.331, -10.114], [3.86, 1.333, -10.106], [1.169, 3.71, -10.107], [3.855, 3.703, -10.102], [0.818, 6.291, -8.88], [4.234, 6.301, -8.879], [4.236, 1.276, -8.786], [4.234, 3.762, -8.784], [0.811, 1.272, -8.793], [0.808, 3.76, -8.784], [3.86, 5.046, -8.04], [3.86, -0.004, -8.033], [1.182, 5.038, -8.033], [1.184, 7.549, -8.035], [1.182, 2.514, -7.979], [3.864, 2.519, -7.975], [2.523, 5.038, -7.214], [2.523, 7.546, -7.208], [2.523, 2.521, -7.182], [5.036, 5.047, -7.046], [5.04, 7.535, -7.045], [0.007, 2.52, -7.004], [2.517, 6.291, -6.281], [2.52, 3.782, -6.269], [2.525, 1.259, -6.275], [0.0, 6.292, -6.178], [0.002, 1.249, -6.178], [0.004, 3.784, -6.17], [3.761, 6.296, -5.338], [3.77, 1.249, -5.335], [1.275, 3.78, -5.334], [1.274, 6.295, -5.334], [1.276, 1.249, -5.345], [3.767, 3.78, -5.333], [3.764, 2.514, -4.446], [1.271, 2.511, -4.452], [3.764, 7.55, -4.444], [1.273, 5.033, -4.446], [1.271, 0.004, -4.446], [3.763, 5.038, -4.448], [2.518, 0.0, -3.561], [2.518, 2.518, -3.561], [2.518, 5.036, -3.561], [0.0, 0.0, -3.561], [0.0, 2.518, -3.561], [0.0, 5.036, -3.561], [2.518, 1.259, -2.67], [2.518, 3.777, -2.67], [2.518, 6.294, -2.67], [0.0, 1.259, -2.67], [0.0, 3.777, -2.67], [5.036, 6.294, -2.67], [3.777, 6.294, -1.78], [3.777, 1.259, -1.78], [3.777, 3.777, -1.78], [1.259, 6.294, -1.78], [1.259, 1.259, -1.78], [1.259, 3.777, -1.78], [3.777, 7.553, -0.89], [3.777, 2.518, -0.89], [3.777, 5.036, -0.89], [1.259, 7.553, -0.89], [1.259, 2.518, -0.89], [1.259, 5.036, -0.89], [0.0, 5.036, 0.0], [0.0, 0.0, 0.0], [0.0, 2.518, 0.0], [2.518, 5.036, 0.0], [2.518, 0.0, 0.0], [2.518, 2.518, 0.0], [0.0, 6.294, 0.89], [0.0, 1.259, 0.89], [0.0, 3.777, 0.89], [2.518, 6.294, 0.89], [2.518, 1.259, 0.89], [2.518, 3.777, 0.89], [1.259, 3.777, 1.78], [1.259, 6.294, 1.78], [1.259, 1.259, 1.78], [3.777, 3.777, 1.78], [3.777, 6.294, 1.78], [3.777, 1.259, 1.78], [1.259, 5.036, 2.67], [1.259, 7.553, 2.67], [1.259, 2.518, 2.67], [3.777, 5.036, 2.67], [3.777, 7.553, 2.67], [3.777, 2.518, 2.67], [2.518, 2.518, 3.561], [2.518, 5.036, 3.561], [2.518, 0.0, 3.561], [5.036, 2.518, 3.561], [5.036, 5.036, 3.561], [5.036, 0.0, 3.561], [5.032, 3.78, 4.444], [5.033, 6.293, 4.446], [-0.004, 1.258, 4.444], [2.519, 6.294, 4.448], [2.522, 3.778, 4.453], [2.521, 1.258, 4.453], [1.248, 3.777, 5.334], [3.787, 3.78, 5.342], [1.249, 1.261, 5.333], [3.78, 6.29, 5.338], [1.254, 6.296, 5.334], [3.787, 1.254, 5.34], [3.785, 2.519, 6.222], [1.249, 2.522, 6.223], [1.252, 5.038, 6.228], [3.788, 5.037, 6.236], [3.784, 7.545, 6.232], [1.252, 7.552, 6.228], [2.518, 2.52, 7.074], [2.518, 5.033, 7.092], [2.516, -0.004, 7.089], [5.034, 2.52, 7.137], [0.006, 5.051, 7.155], [5.039, 7.536, 7.149], [2.52, 1.29, 7.939], [2.521, 6.284, 7.957], [2.525, 3.75, 7.963], [5.025, 1.232, 8.021], [5.026, 3.811, 8.042], [5.032, 6.289, 8.105], [1.31, 1.254, 8.866], [3.738, 1.255, 8.875], [1.311, 3.781, 8.9], [3.746, 3.78, 8.918], [1.338, 6.288, 8.931], [3.698, 6.288, 8.94], [1.106, 2.505, 9.64], [3.376, 0.026, 9.713], [1.678, 0.021, 9.716], [3.743, 2.503, 9.734], [3.355, 5.019, 9.783], [1.694, 5.018, 9.778], [0.119, 2.503, 10.503], [2.776, 2.479, 10.667], [3.793, 0.068, 10.998], [1.29, 0.07, 11.006], [1.366, 4.969, 11.128], [3.701, 4.986, 11.142], [2.546, 6.617, 12.149], [2.544, 3.574, 12.422], [5.042, 3.27, 13.568], [5.024, 7.012, 13.66], [1.404, 1.354, 14.025], [1.343, 5.17, 14.239], [3.808, 1.37, 15.173], [3.787, 5.144, 15.211], [1.269, 7.076, 16.198], [1.266, 3.222, 16.155], [3.845, 7.04, 17.141], [3.853, 3.256, 17.128], [2.474, 1.38, 17.708], [2.452, 5.142, 17.693], [5.048, 1.376, 18.673], [5.037, 5.146, 18.673], [2.521, 7.036, 19.652], [2.523, 3.264, 19.655], [4.974, 7.037, 20.634], [4.977, 3.262, 20.637], [1.339, 1.372, 21.199], [1.336, 5.15, 21.199], [3.796, 1.374, 22.178], [3.788, 5.151, 22.188], [1.271, 7.034, 23.16], [1.272, 3.267, 23.159], [3.851, 7.041, 24.134], [3.852, 3.261, 24.135], [2.468, 1.375, 24.677], [2.452, 5.151, 24.72], [5.061, 1.374, 25.68], [5.016, 5.153, 25.659], [2.539, 7.109, 26.659], [2.541, 3.194, 26.658]]}, "structure_relaxed_in_r2scan": {"lattice_angstrom": [[5.035, 0.0, 0.0], [0.0, 7.553, 0.0], [-1.216, -1.159, 41.167]], "species": ["Si", "Si", "Si", "Si", "Hf", "Hf", "Hf", "Hf", "O", "O", "O", "O", "O", "O", "C", "C", "C", "C", "C", "C", "C", "C", "C", "C", "C", "C", "C", "C", "C", "C", "C", "C", "C", "C", "C", "C", "C", "C", "C", "C", "C", "C", "C", "C", "C", "C", "C", "C", "C", "C", "C", "C", "C", "C", "C", "C", "C", "C", "C", "C", "C", "C", "C", "C", "C", "C", "C", "C", "C", "C", "C", "C", "C", "C", "C", "C", "C", "C", "C", "C", "C", "C", "C", "C", "C", "C", "C", "C", "C", "C", "C", "C", "C", "C", "C", "C", "C", "C", "C", "C", "C", "C", "C", "C", "C", "C", "C", "C", "C", "C", "C", "C", "C", "C", "C", "C", "C", "C", "C", "C", "C", "C", "C", "C", "C", "C", "C", "C", "C", "C", "C", "C", "C", "C", "C", "C", "C", "C", "C", "C", "C", "C", "C", "C", "C", "C", "O", "O", "O", "O", "O", "O", "Hf", "Hf", "Si", "Si", "Si", "Si", "Hf", "Hf", "Hf", "Hf", "Si", "Si", "Si", "Si", "Hf", "Hf", "Hf", "Hf", "Si", "Si", "Si", "Si", "Hf", "Hf", "Hf", "Hf", "Si", "Si", "Si", "Si", "Hf", "Hf", "Hf", "Hf"], "cartesian_positions_angstrom": [[1.052, 4.361, -13.517], [1.052, 0.667, -13.517], [2.505, 6.292, -13.267], [2.548, 2.515, -12.913], [4.994, 6.29, -12.13], [5.02, 2.514, -11.654], [2.522, 4.684, -11.239], [2.521, 0.343, -11.238], [1.25, 6.291, -10.243], [3.754, 6.29, -10.232], [1.193, 1.323, -10.107], [3.871, 1.318, -10.122], [1.192, 3.707, -10.108], [3.869, 3.708, -10.121], [0.805, 6.287, -8.891], [4.218, 6.292, -8.882], [4.232, 1.271, -8.809], [4.229, 3.758, -8.808], [0.814, 1.267, -8.804], [0.811, 3.758, -8.804], [3.854, 5.036, -8.039], [3.852, -0.006, -8.039], [1.181, 5.036, -8.038], [1.178, 7.54, -8.04], [1.179, 2.513, -7.985], [3.855, 2.514, -7.988], [2.518, 5.039, -7.216], [2.514, 7.544, -7.219], [2.516, 2.511, -7.192], [5.035, 5.041, -7.05], [5.034, 7.537, -7.05], [-0.0, 2.514, -7.014], [2.519, 6.292, -6.287], [2.519, 3.775, -6.283], [2.518, 1.249, -6.28], [0.002, 6.289, -6.188], [-0.006, 1.248, -6.181], [0.0, 3.778, -6.18], [3.766, 6.292, -5.343], [3.762, 1.25, -5.337], [1.273, 3.781, -5.341], [1.273, 6.292, -5.342], [1.268, 1.251, -5.343], [3.764, 3.782, -5.341], [3.764, 2.517, -4.453], [1.271, 2.515, -4.454], [3.764, 7.548, -4.449], [1.272, 5.034, -4.45], [1.272, -0.002, -4.451], [3.764, 5.035, -4.45], [2.518, 0.0, -3.561], [2.518, 2.518, -3.561], [2.518, 5.036, -3.561], [0.0, 0.0, -3.561], [0.0, 2.518, -3.561], [0.0, 5.036, -3.561], [2.518, 1.259, -2.67], [2.518, 3.777, -2.67], [2.518, 6.294, -2.67], [0.0, 1.259, -2.67], [0.0, 3.777, -2.67], [5.036, 6.294, -2.67], [3.777, 6.294, -1.78], [3.777, 1.259, -1.78], [3.777, 3.777, -1.78], [1.259, 6.294, -1.78], [1.259, 1.259, -1.78], [1.259, 3.777, -1.78], [3.777, 7.553, -0.89], [3.777, 2.518, -0.89], [3.777, 5.036, -0.89], [1.259, 7.553, -0.89], [1.259, 2.518, -0.89], [1.259, 5.036, -0.89], [0.0, 5.036, 0.0], [0.0, 0.0, 0.0], [0.0, 2.518, 0.0], [2.518, 5.036, 0.0], [2.518, 0.0, 0.0], [2.518, 2.518, 0.0], [0.0, 6.294, 0.89], [0.0, 1.259, 0.89], [0.0, 3.777, 0.89], [2.518, 6.294, 0.89], [2.518, 1.259, 0.89], [2.518, 3.777, 0.89], [1.259, 3.777, 1.78], [1.259, 6.294, 1.78], [1.259, 1.259, 1.78], [3.777, 3.777, 1.78], [3.777, 6.294, 1.78], [3.777, 1.259, 1.78], [1.259, 5.036, 2.67], [1.259, 7.553, 2.67], [1.259, 2.518, 2.67], [3.777, 5.036, 2.67], [3.777, 7.553, 2.67], [3.777, 2.518, 2.67], [2.518, 2.518, 3.561], [2.518, 5.036, 3.561], [2.518, 0.0, 3.561], [5.036, 2.518, 3.561], [5.036, 5.036, 3.561], [5.036, 0.0, 3.561], [5.034, 3.778, 4.445], [5.032, 6.294, 4.451], [-0.004, 1.258, 4.446], [2.522, 6.293, 4.454], [2.518, 3.779, 4.452], [2.518, 1.258, 4.453], [1.248, 3.781, 5.337], [3.786, 3.776, 5.339], [1.247, 1.259, 5.336], [3.783, 6.292, 5.349], [1.254, 6.293, 5.34], [3.785, 1.261, 5.341], [3.782, 2.523, 6.228], [1.243, 2.523, 6.22], [1.249, 5.037, 6.235], [3.782, 5.031, 6.238], [3.78, 7.552, 6.234], [1.249, 7.549, 6.23], [2.511, 2.528, 7.077], [2.516, 5.031, 7.1], [2.514, 0.002, 7.096], [5.032, 2.52, 7.143], [-0.002, 5.052, 7.162], [5.033, 7.536, 7.153], [2.517, 1.298, 7.946], [2.513, 6.285, 7.96], [2.518, 3.754, 7.974], [5.037, 1.233, 8.03], [5.033, 3.81, 8.053], [5.033, 6.292, 8.114], [1.296, 1.259, 8.876], [3.738, 1.255, 8.876], [1.295, 3.788, 8.911], [3.736, 3.788, 8.922], [1.33, 6.293, 8.939], [3.698, 6.293, 8.944], [1.233, 2.51, 9.716], [3.358, 0.028, 9.732], [1.669, 0.026, 9.723], [3.812, 2.506, 9.71], [3.338, 5.025, 9.804], [1.678, 5.023, 9.793], [-0.011, 2.5, 10.51], [2.498, 2.486, 10.6], [3.742, 0.082, 11.021], [1.264, 0.073, 11.003], [1.327, 4.983, 11.129], [3.661, 4.983, 11.155], [2.495, 6.611, 12.194], [2.473, 3.53, 12.497], [4.959, 3.245, 13.557], [4.998, 7.006, 13.657], [1.375, 1.36, 14.079], [1.289, 5.133, 14.284], [3.762, 1.343, 15.247], [3.724, 5.144, 15.279], [1.223, 7.035, 16.241], [1.194, 3.224, 16.21], [3.786, 7.024, 17.179], [3.778, 3.24, 17.166], [2.388, 1.361, 17.747], [2.367, 5.125, 17.751], [4.968, 1.357, 18.7], [4.955, 5.126, 18.704], [2.439, 7.02, 19.686], [2.44, 3.244, 19.69], [4.901, 7.02, 20.647], [4.902, 3.242, 20.652], [1.279, 1.355, 21.21], [1.275, 5.132, 21.213], [3.743, 1.354, 22.184], [3.733, 5.132, 22.193], [1.217, 7.022, 23.153], [1.218, 3.241, 23.154], [3.796, 7.027, 24.128], [3.797, 3.236, 24.128], [2.38, 1.356, 24.672], [2.368, 5.132, 24.692], [4.97, 1.355, 25.703], [4.932, 5.132, 25.641], [2.445, 7.076, 26.624], [2.446, 3.191, 26.622]]}}], "notes_on_the_results": {"notes": ["the search could add or remove atoms at the chemical potentials given, as if from a reservoir, and the interface energy includes what that gained; had the two crystals been their only source, with pure elements left over, the same cells would give −3.52 J/m², or less if those elements reacted in turn"]}, "run_times": ["structure search with the learned potential PET-MAD, 2 runs (175 to 186 atoms): 1,108 to 1,198 s each on 16 vCPUs (AMD EPYC, Intel Xeon).", "r²SCAN relaxation in our DFT code (186 atoms): 1,287 s on 16 vCPUs (Intel Xeon).", "r²SCAN single point in our DFT code (186 atoms): 498 s on 16 vCPUs (AMD EPYC)."]}